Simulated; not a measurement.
{"formula": "HgIn2Se4", "space_group": "I-4", "property": "the gap in a hybrid whose exact exchange follows the crystal's screening at every distance", "method": {"name": "a range-separated dielectric-dependent hybrid, starting from the crystal as relaxed in r²SCAN+rVV10", "program": "dft", "run_in": "DD-RSH-CAM with spin–orbit coupling", "in_general": "DD-RSH-CAM (Chen et al., 2018, Phys. Rev. Materials 2, 073803) has full exact exchange at short range, and at long range a share 1/ε∞, by r²SCAN. Elements beyond Ni bring spin–orbit coupling, except beside some lanthanides. Zero-point motion is omitted. On 37 semiconductors without O or Cu, at measured cells, its mean error was 0.16 eV, and plain HSE06's 0.22. Many oxides' gaps are 0.5 to 1 eV too wide. The DFT code gives the permittivity, the screening and the levels. Our own scripts fit the range, and find the band edges, taking levels between the k-mesh's points from a like hybrid of shorter range."}, "values": {"band_gap_by_DD-RSH-CAM_in_eV": 1.61, "excess_of_the_least_direct_gap_over_the_band_gap_by_DD-RSH-CAM_in_eV": 0, "electronic_permittivity_by_r²SCAN": 7.7, "inverse_range_of_the_screening_in_Å⁻¹": 1.18}, "structure": {"cell": {"a": 5.877, "c": 11.575}, "sites": [["Hg", "2a", 0, 0, 0], ["In", "2b", 0, 0, 0.5], ["In", "2c", 0, 0.5, 0.25], ["Se", "8g", 0.2217, 0.2674, 0.639]], "relaxed_in": "r²SCAN+rVV10", "starting_structure": "a measured one from the Crystallography Open Database"}, "notes_on_the_results": {"notes": ["The DFT code calculated the crystal as relaxed in r²SCAN+rVV10, with no atom moved, and made its orbitals self-consistent in the dielectric-dependent hybrid DD-RSH-CAM. Here its share of exact exchange falls from 100% at short range to 13.0% at long range, and the rest is PBE's. The share is half way down when two electrons are 0.40 Å apart.", "The share at long range is the inverse of the electronic permittivity, which by perturbation theory in r²SCAN is 7.70, the mean of the principal values 7.57, 7.77 and 7.77.", "The inverse range, μ = 1.18 Å⁻¹, is fitted to the screening, as calculated at 810 wavevectors in the random-phase approximation on r²SCAN's bands.", "Band gap in DD-RSH-CAM, with spin–orbit coupling: 1.61 eV, direct, at Γ. Without the coupling the band gap is 1.75 eV."]}, "run_times": {"this_calculation": ["r²SCAN DFPT permittivity and Born charges with their ground state (7 atoms, 128 k-points, 432-point k-mesh for the density and further k-points of its own for the field's response): 1.8 min on 16 vCPUs (AMD EPYC).", "RPA@r²SCAN dielectric matrix at one q-point with its ground state (7 atoms, 4 k-points, 834 empty bands, 150 eV screening cutoff): 10 s on 16 vCPUs (AMD EPYC).", "DD-RSH-CAM single point (7 atoms, 75 k-points): 74 s on 16 vCPUs (Intel Xeon).", "DD-RSH-CAM's screened stand-in single point with band energies (7 atoms, 75 k-points, bands at 1 k-point): 80 s on 16 vCPUs (AMD EPYC).", "r²SCAN+SOC single point with band energies (7 atoms, 75 k-points, with a search for the band edges over many further k-points): 12 s on 16 vCPUs (AMD EPYC).", "DD-RSH-CAM+SOC single point (7 atoms, 75 k-points): 3.5 min on 16 vCPUs (AMD EPYC).", "Together these used 2.2 vCPU-hours."]}}